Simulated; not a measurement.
{"formula": "Ca3N2", "space_group": "R-3c", "property": "band gap", "method": {"name": "HSE06, without phonons or spin–orbit coupling, but for the values that name the coupling", "program": "dft", "known_error": "In our tests on 150 semiconductors to which it gave 1 to 4 eV, HSE06 missed the measured gap by 0.3 eV on average, and was up to about 1 eV too narrow in ionic ones."}, "notes": ["Coordinates of k are in the reciprocal axes of the conventional cell.", "The remaining notes are on the crystal's structure and ground state.", "A real form can lie above another if it is made at high pressure or temperature. DFT can also misrank two forms, as r²SCAN puts rutile above anatase, and hcp Co above bcc."], "caution": "The crystal's structure or ground state is in some doubt; see the notes after the results.", "structure": {"cell": {"a": 6.162, "c": 16.507}, "sites": [["Ca", "18e", 0.2991, 0, 0.25], ["N", "12c", 0, 0, 0.1461]], "relaxed_in": "r²SCAN", "starting_structure": "a calculated one from the Materials Project"}, "values": {"band_gap_eV": 1.72, "gap_type": "indirect", "valence_top_at": "zone-boundary point k = (0, 0.5, 1)", "conduction_bottom_at": "Γ", "least_direct_gap_eV": 1.83, "least_direct_gap_at": "Γ", "band_gap_with_spin_orbit_eV": 1.72}, "measured": ["Measured on Ca3N2 (α, anti-bixbyite, Ia-3): band gap 1.55 eV."], "ground_state": {"method": "r²SCAN", "program": "dft", "energy_above_hull_meV_per_atom": 17, "band_gap_eV": 1.22, "magnetic_order": "none"}, "notes_on_the_results": {"notes": ["Spin–orbit coupling doesn't change the gap in r²SCAN on this structure, and so is taken not to change HSE06's.", "The remaining notes are on the crystal's structure and ground state.", "The crystal lies 17 meV per atom above another structure of this formula, one from the Materials Project in space group Ia-3."]}, "run_times": {"this_property": ["HSE06 single point with band energies (10 atoms, 108 k-points, bands at 1 k-point): 20 s on 16 vCPUs (AMD EPYC).", "r²SCAN+SOC single point with band energies (10 atoms, 4×4×4 k-mesh, with a search for the band edges over many further k-points): 6 s on 16 vCPUs (AMD EPYC).", "Together these used 6.9 vCPU-minutes.", "Of these, the runs added for a study of the band edges with spin–orbit coupling (methods run: r²SCAN+SOC) used 96 vCPU-seconds.", "A calculation may also rest on runs that weren't added for it."]}}